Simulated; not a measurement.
{"material": "amorphous Zr₆₇Y₂₆Si₇ oxynitride with 36% N", "family": "amorphous high-κ oxides", "design": {"base": "Zr", "second": "Y", "second_percent": 26, "third": "Si", "third_percent": 7, "fourth": null, "fourth_percent": 0, "nitrogen": 36}, "nominal_atomic_percent": {"N": 22.07, "O": 39.24, "Si": 2.71, "Y": 10.06, "Zr": 25.92}, "method": "One cell of this glass, which learned potentials quenched from the melt and DFT then relaxed. One cell's values scatter about the glass's. Springs kept the hot anions from pairing. So fast a quench leaves more disorder than a real glass has, and the composition may really crystallise or unmix. VASP then calculated the cells in r²SCAN+rVV10 at one k-point, without spin. A cell counts as relaxed if no force is over 0.15 eV/Å. A learned potential proposes how the ions follow a strain or a field, and directions in which it slides are pinned. That can leave one cell's modulus a fifth too high. The moduli are Voigt's averages, an upper bound. Neighbours are counted within 1.32 times the cation's usual distance to its three nearest anions, and their means are over the cations. The mean bond length averages each kind of bond's median. The formation energy is from the elements' crystals and molecules, whose runs had their own cutoff and k-meshes, with no correction. The electrons' responses are plain r²SCAN's. The spectrum is of independent electrons on a finer mesh, with the empty bands raised by HSE06's shift. Tauc's line is fitted where α is 30,000 to 200,000 per cm, and no gap is given where it ends well below the cells' lowest transitions. The index is at 633 nm, from ε∞ in a finite field, with that spectrum's dispersion.", "check_against_measurements": {"summary": "Against measurements on dense films and bulk glasses of oxides and oxynitrides, this method's mean error, and its root-mean-square error in a change, were: density 1% low and 5% (45 cases); Young's modulus 18% low and 21% (29 cases); index 1% high and 3% (34 cases); dielectric constant κ 3% low and 37% (76 cases); Tauc gap 13% low and 23% (31 cases, and 1 with no value). Over amorphous materials of all sorts, they were 1% high and 2% for 50 bond lengths, and 1% high and 13% for 53 coordination numbers. No formation energy or thermal conductivity was compared.", "properties": {"density": {"bar": "met", "least_change_taken_as_resolved": "12%"}, "Young's modulus": {"bar": "missed, with an error in a change of 21% (23% among films), against a bar of 11% and 64% for predicting no change", "least_change_taken_as_resolved": "26%"}, "refractive index": {"bar": "missed, with an error in a change of 4.1% among films, against a bar of 3.5% and 19% for predicting no change", "least_change_taken_as_resolved": "7%"}, "dielectric constant κ": {"bar": "missed, with an error in a change of 37% (45% among films), against a bar of 15% and 90% for predicting no change", "least_change_taken_as_resolved": "57%"}, "Tauc gap": {"bar": "missed, with an error in a change of 23%, against a bar of 9% and 39% for predicting no change", "least_change_taken_as_resolved": "26%"}, "mean bond length": {"bar": "missed, with an error in a change of 2.7% among films, against a bar of 2% and 22% for predicting no change", "least_change_taken_as_resolved": "4%"}, "mean coordination number": {"bar": "missed, with an error in a change of 13% (15% among films), against a bar of 10% and 69% for predicting no change", "least_change_taken_as_resolved": "17%"}}}, "known_limit": "In the comparison with measurements, five of nine films with much La or Zr had a calculated κ of 1.6 to 1.8 times the measured one, though two of LaLuO₃ had a third too little. So a rise in κ that comes from adding either may not be real.", "atoms_in_the_cell": {"N": 22, "O": 40, "Si": 3, "Y": 10, "Zr": 26}, "density_g_per_cm3": 5.324, "youngs_modulus_gpa": 114.05, "mean_coordination": 5.846, "mean_bond_length_angstrom": 2.166, "formation_energy_ev_per_atom": -2.883, "static_dielectric_constant": 29.383, "refractive_index": 2.385, "tauc_gap_ev": 3.486, "bulk_modulus_gpa": 88.937, "shear_modulus_gpa": 44.333, "electronic_dielectric_constant": 5.354, "hse06_gap_between_levels_at_gamma_ev": 3.428, "failures": [], "structure_from_the_learned_potential": {"cubic_cell_side_angstrom": 11.051, "positions_angstrom": {"N": [[1.583, 1.443, 6.81], [3.59, 2.052, 2.067], [8.319, 10.402, 0.031], [5.218, 2.183, 6.294], [10.775, 10.711, 8.248], [5.415, 3.968, 0.123], [9.577, 5.672, 6.065], [0.912, 1.939, 9.433], [7.752, 10.19, 5.842], [9.004, 4.998, 9.039], [8.77, 10.334, 2.853], [10.165, 3.363, 4.399], [0.923, 6.8, 4.724], [5.748, 4.738, 7.783], [7.998, 10.764, 8.386], [8.064, 4.922, 0.873], [9.065, 2.197, 10.262], [3.915, 2.597, 8.653], [3.728, 0.637, 4.731], [4.651, 10.024, 1.431], [5.542, 5.855, 2.206], [3.277, 7.275, 7.187]], "O": [[2.747, 7.419, 1.499], [8.317, 8.087, 8.157], [8.088, 1.598, 5.344], [0.013, 7.776, 8.392], [10.961, 4.589, 1.609], [10.752, 9.637, 10.931], [2.8, 9.29, 3.439], [2.522, 10.762, 8.532], [0.197, 8.707, 2.352], [2.495, 8.535, 9.899], [6.393, 1.704, 0.749], [5.285, 0.478, 9.927], [9.835, 8.246, 5.264], [4.94, 7.492, 0.318], [2.035, 3.162, 4.187], [6.026, 1.822, 3.445], [0.316, 1.7, 2.008], [9.657, 6.424, 3.375], [4.08, 7.127, 4.172], [6.692, 2.541, 8.651], [0.372, 6.956, 0.381], [8.868, 7.425, 11.026], [4.421, 4.52, 4.904], [2.697, 3.482, 0.074], [1.93, 10.731, 0.896], [5.42, 8.437, 8.672], [5.814, 9.891, 3.926], [0.396, 4.597, 9.797], [10.623, 0.141, 5.15], [2.642, 4.975, 2.227], [8.453, 2.604, 2.253], [6.495, 6.258, 9.814], [3.402, 5.542, 9.677], [7.224, 8.303, 2.017], [2.056, 9.552, 6.181], [1.577, 4.333, 7.039], [9.914, 2.486, 7.052], [7.392, 4.505, 3.925], [5.14, 10.405, 6.74], [6.456, 7.388, 5.428]], "Si": [[5.335, 3.066, 7.759], [1.125, 0.664, 8.274], [10.294, 6.695, 4.918]], "Y": [[8.36, 3.718, 5.869], [2.676, 5.797, 5.625], [4.027, 9.0, 5.35], [0.969, 6.426, 2.498], [0.643, 9.299, 4.512], [6.719, 10.886, 1.972], [7.845, 8.686, 4.275], [9.66, 1.239, 3.496], [10.838, 0.838, 0.085], [4.412, 9.584, 10.232]], "Zr": [[4.775, 6.465, 8.496], [9.558, 6.56, 7.828], [4.458, 2.163, 10.906], [9.337, 4.369, 2.877], [0.722, 2.957, 5.779], [3.24, 11.019, 2.461], [7.451, 0.902, 10.011], [1.855, 8.595, 7.944], [2.226, 3.769, 9.075], [6.843, 9.366, 7.469], [4.147, 2.53, 4.179], [9.445, 9.475, 9.294], [6.24, 0.542, 5.178], [4.47, 8.101, 2.293], [3.577, 0.864, 6.901], [9.294, 9.051, 1.401], [10.03, 5.606, 10.986], [6.956, 6.746, 0.694], [9.268, 0.346, 6.65], [6.657, 3.492, 1.858], [10.185, 3.138, 8.966], [7.098, 4.359, 9.662], [3.924, 5.418, 0.687], [5.761, 5.833, 4.29], [1.798, 3.116, 2.016], [1.427, 8.761, 0.548]]}}, "structure_relaxed_by_dft": {"cubic_cell_side_angstrom": 11.022, "positions_angstrom": {"N": [[1.613, 1.413, 6.839], [3.603, 2.059, 2.052], [8.264, 10.336, 0.037], [5.22, 2.184, 6.246], [10.767, 10.625, 8.228], [5.411, 3.956, 0.09], [9.436, 5.691, 5.977], [0.934, 1.905, 9.444], [7.742, 10.179, 5.81], [8.998, 4.941, 8.999], [8.736, 10.306, 2.85], [10.13, 3.369, 4.424], [0.9, 6.793, 4.732], [5.784, 4.733, 7.71], [7.984, 10.66, 8.354], [8.056, 4.905, 0.835], [9.058, 2.139, 10.243], [3.94, 2.605, 8.625], [3.706, 0.647, 4.714], [4.617, 10.057, 1.384], [5.553, 5.719, 2.196], [3.26, 7.213, 7.117]], "O": [[2.76, 7.43, 1.475], [8.278, 8.001, 8.133], [8.062, 1.602, 5.346], [0.014, 7.697, 8.37], [10.94, 4.593, 1.66], [10.696, 9.614, 10.92], [2.821, 9.285, 3.433], [2.558, 10.701, 8.545], [0.231, 8.74, 2.354], [2.48, 8.45, 9.841], [6.393, 1.719, 0.729], [5.278, 0.489, 9.857], [9.823, 8.291, 5.28], [4.947, 7.475, 0.337], [2.045, 3.161, 4.195], [6.04, 1.808, 3.42], [0.356, 1.671, 2.06], [9.591, 6.519, 3.341], [4.092, 7.113, 4.105], [6.734, 2.542, 8.568], [0.327, 6.96, 0.419], [8.823, 7.426, 10.958], [4.425, 4.52, 4.906], [2.696, 3.496, 0.092], [1.929, 10.709, 0.812], [5.377, 8.422, 8.636], [5.784, 9.843, 3.898], [0.407, 4.552, 9.827], [10.647, 0.237, 5.144], [2.641, 4.995, 2.255], [8.451, 2.655, 2.267], [6.469, 6.248, 9.771], [3.413, 5.51, 9.62], [7.143, 8.271, 2.047], [2.072, 9.541, 6.17], [1.523, 4.293, 7.021], [9.875, 2.448, 7.046], [7.359, 4.517, 3.974], [5.131, 10.373, 6.716], [6.355, 7.475, 5.551]], "Si": [[5.345, 3.065, 7.71], [1.141, 0.615, 8.285], [10.237, 6.731, 4.9]], "Y": [[8.262, 3.699, 5.933], [2.621, 5.707, 5.588], [4.031, 8.936, 5.348], [0.992, 6.458, 2.506], [0.653, 9.345, 4.507], [6.697, 10.879, 1.943], [7.808, 8.662, 4.278], [9.604, 1.27, 3.503], [10.827, 0.819, 0.127], [4.348, 9.601, 10.146]], "Zr": [[4.769, 6.438, 8.433], [9.537, 6.501, 7.781], [4.449, 2.162, 10.891], [9.303, 4.404, 2.945], [0.715, 2.87, 5.753], [3.184, 0.002, 2.421], [7.416, 0.868, 9.947], [1.829, 8.53, 7.905], [2.224, 3.744, 9.048], [6.812, 9.249, 7.391], [4.165, 2.522, 4.159], [9.372, 9.395, 9.301], [6.229, 0.539, 5.151], [4.495, 8.159, 2.281], [3.597, 0.851, 6.897], [9.283, 9.004, 1.43], [10.004, 5.572, 10.961], [6.943, 6.741, 0.683], [9.261, 0.332, 6.658], [6.642, 3.537, 1.849], [10.175, 3.086, 8.961], [7.077, 4.359, 9.62], [3.917, 5.421, 0.689], [5.735, 5.839, 4.313], [1.787, 3.151, 2.013], [1.417, 8.725, 0.508]]}}, "run_times": ["melt and quench on the learned potential PET-MAD-S 1.6 (with VASP's single points, to correct its pressure), 6 runs (98 to 101 atoms): 3,430 to 10,689 s each on 4 vCPUs (AMD EPYC, Intel Xeon).", "r²SCAN+rVV10 relaxation in VASP, 6 runs (98 to 101 atoms): 411 to 805 s each on 16 vCPUs (AMD EPYC, Intel Xeon).", "r²SCAN response to a field in VASP, 4 runs (98 to 101 atoms): 1,677 to 2,400 s each on 16 vCPUs (AMD EPYC, Intel Xeon).", "r²SCAN+rVV10 force constants in VASP, 4 runs (98 to 101 atoms): 507 to 832 s each on 16 vCPUs (AMD EPYC, Intel Xeon).", "r²SCAN+rVV10 elastic constants in VASP, 6 runs (98 to 101 atoms): 673 to 1,143 s each on 16 vCPUs (AMD EPYC, Intel Xeon).", "HSE06 levels in VASP, 4 runs (98 to 101 atoms): 284 to 356 s each on 16 vCPUs (AMD EPYC).", "r²SCAN optical spectrum in VASP, 4 runs (98 to 101 atoms): 607 to 1,827 s each on 16 vCPUs (AMD EPYC, Intel Xeon)."]}